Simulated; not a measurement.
{"step": "Co(CO)4* + O* → Co(CO)3* + CO2*", "face": "Co(0001)", "about": "Part of a network of reactions for the thermal atomic layer deposition of Co on itself. The slab was cut from the crystal at rev-vdW-DF2's lattice (a = 2.478, c = 4.003 Å), and is 6.0 Å thick, with its lowest 50% of atoms held. It's a magnet in rev-vdW-DF2, with up to 1.7 μB on an atom, and the learned potentials that proposed its structures take no spin. In rev-vdW-DF2's tests of this slab with Cl, CO and an adatom, a finer k-mesh than the energies' moved an energy of adsorption by up to 0.02 eV (1.2%), a wider cell (where the site was the same) by 0.01 eV (0.7%), and more held layers by 0.02 eV (0.9%), where the percentages are of those energies' mean size. r²SCAN+rVV10 makes the clean slab a stronger magnet than rev-vdW-DF2 does (1.80 μB an atom against 1.67), and can stand apart on it: counted from CH₄ and H₂, it puts a C atom 0.67 eV higher, against at most 0.13 on the pure metals without spin.", "method": "Plane-wave PAW DFT in our DFT code. rev-vdW-DF2 made the structures and vibrations, from starts that learned potentials proposed, and r²SCAN+rVV10, optB88-vdW and RPBE are single points on those structures. optB88-vdW is close kin to rev-vdW-DF2, so their agreement shows little, and RPBE has no dispersion, so it binds large fragments too weakly. A star marks what is adsorbed. Each fragment is alone in its cell on a clean face, where a film that grows is crowded and rough. Energies are electronic, with no zero-point energy unless they say so. The slab is Co100, with its lowest 50 atoms held, in a cell of 1.33 nm² by 25 Å, with a dipole correction. Its k-mesh is 2×2 shifted for structures and 2×2 shifted for energies, which are extrapolated from a Gaussian smearing of 0.2 eV. Each energy had a search for lower electronic states. rev-vdW-DF2's also tested for a magnet, and the other methods have spin only where it found one. Wavenumbers are with the slab held still, so by the reduced mass the stretch of a bond to one of its atoms is too low, by up to about half where that atom is much the lighter. Reactants and products are each at their lowest found, and apart, from runs that aren't among those timed here. For a metal complex that any cycle doses, a whole silane, H2, O2, O3 and N2O, that is only among the forms in which it lands from the gas. Atoms count as bonded within 1.22 times the sum of their covalent radii plus 0.1 Å, and hollows of different stacking aren't told apart.", "search": "The learned potential PET-MAD began 36 scans and 80 guesses with the bonds half made, and refined the lowest. Another learned potential climbed from 32 copies of the lowest tops. DFT tried 2 of the lowest paths, and a lower one may exist. Moves between sites and conformers are taken to be faster than the step. One calculator jumped between all these structures, which is the likely cause of any warning on its trajectory's energy.", "known_errors": ["Against 15 barriers of small molecules on Ru, Rh, Ir and NiAl, derived from measurements (three are those of functionals that match molecular beams, one of them RPBE), the mean absolute error was 0.41 eV (46% of the mean size) in rev-vdW-DF2, 0.50 (55%) in r²SCAN+rVV10, 0.35 (39%) in optB88-vdW and 0.16 (18%) in RPBE. On average rev-vdW-DF2 put the 7 from the gas 0.56 eV (77%) too low, the 5 splittings on the surface 0.29 eV (31%) too low and the 3 recombinations 0.28 eV (22%) too high. In rev-vdW-DF2, 29 differences between them of over 0.2 eV (0.87 on average) were 58% off, and 86% had the right sign. So rev-vdW-DF2 missed our pass mark (0.2 eV and 25%, with differences under 50% off and 85% right in sign). RPBE met it. Trends between faces are barely tested. No measured case had a halogen, a precursor or a large ligand, or was on Mo or a silicide.", "In all 26 whole reactions that were checked against tabulated enthalpies (of metal halides, carbonyls and RuO₄), all four methods put the way from the gaseous precursor to the film too far uphill, by a mean 1.6 to 1.9 eV a molecule (47% to 57% of the mean size). Their spread doesn't show this error, and how it's shared among the steps is unknown.", "A random 162 steps were searched again on PET-MAD alone, about three times as hard and from another seed. In rev-vdW-DF2 its top was over 0.1 eV lower (about 14% of a typical barrier) in 24, and that much higher in 11. Only 10 of the lower ones were converged saddles that lead to the products, and those were at most 0.5 eV lower.", "As a test of the program alone, VASP made r²SCAN+rVV10 single points on the same structures for 1099 steps of smaller fragments without spin. Its barriers differed from our DFT code's by a mean 0.004 eV (0.6% of their mean size), and by at most 0.03."], "outcome": "On the lowest proposed path DFT couldn't converge this step's saddle, so the barrier is only an estimate, which may be too high or too low. The top is no stationary point: DFT relaxed it with its reacting coordinates held where PET-MAD's path was highest, and with springs on any other bond within the adsorbate that was about to part. Its distances from the slab were held too, as a first relaxation slid away from that point or was otherwise unsound. ", "reaction_energy_eV": {"rev-vdW-DF2": 1.12, "r²SCAN+rVV10": 0.93, "optB88-vdW": 1.0, "RPBE": 0.03, "range": "1.09 eV, 142% of their mean size (0.19 eV without RPBE)", "signs": "too near zero to tell"}, "in_rev-vdW-DF2": {"apart": {"Co(CO)4*": "Co to 3 Co; C to 3 Co (×4)", "O*": "O to 3 Co", "Co(CO)3*": "Co to 3 Co; C to 3 Co (×2); C to 1 Co", "CO2*": "no bond to the slab"}, "at_the_top": {"bonds_to_the_slab_Å": {"Co1–Co(s)": [2.37, 2.38, 2.61, 2.76], "C2–Co(s)": [1.92, 2.28], "O3–Co(s)": [1.96], "C6–Co(s)": [1.86, 2.13, 2.3], "O7–Co(s)": [2.02], "C8–Co(s)": [1.89, 2.05, 2.12], "O9–Co(s)": [2.01], "O10–Co(s)": [1.94, 1.95, 2.15]}, "own_bonds_Å": {"Co1–C2": 2.08, "C2–O3": 1.26, "Co1–C4": 1.74, "C4–O5": 1.15, "Co1–C6": 1.9, "C6–O7": 1.23, "Co1–C8": 1.88, "C8–O9": 1.24, "C2–O10": 1.56}, "bader_charge_e": -2.13, "bader_charges_e": {"Co1": 0.55, "C2": 0.79, "O3": -1.1, "C4": 0.96, "O5": -1.1, "C6": 0.42, "O7": -1.08, "C8": 0.39, "O9": -1.06, "O10": -0.9}, "work_function_eV": {"clean": 5.22, "with_it": 5.65}, "d_band_centre_of_the_bonded_atoms_when_clean_eV": -1.39, "moment_of_the_cell_μB": {"clean": 165.6, "with_it": 163.64}, "largest_move_of_a_slab_atom_Å": 0.22, "wavenumbers_cm-1": "354i 41 45 85 105 126 149 154 182 229 255 269 295 317 322 328 385 390 407 412 460 494 512 545 570 590 1358 1455 1503 2042"}}, "notes": ["Whatever has over nine atoms other than H is in a wider cell than the rest. Each energy is taken against its own cell's clean slab."], "doubts": ["Some of these results are doubtful; see the notes after them."], "notes_on_the_results": {"doubts": ["Co(CO)4* has a ligand that touches its Co only by another atom than the usual C, which is 2.58 Å away.", "Co(CO)4* has a ligand that touches its Co only by another atom than the usual C, which is 2.58 Å away.", "Co(CO)4* has a ligand that touches its Co only by another atom than the usual C, which is 2.47 Å away.", "Co(CO)4* changes the cell's moment by -3.5 μB in rev-vdW-DF2, but by -1.5 in r²SCAN+rVV10, so their magnetic states may differ.", "Co(CO)3* has a ligand that touches its Co only by another atom than the usual C, which is 2.59 Å away.", "Co(CO)3* has a ligand that touches its Co only by another atom than the usual C, which is 2.38 Å away.", "The top changes the cell's moment by -2.0 μB in rev-vdW-DF2, but by +0.7 in r²SCAN+rVV10, so their magnetic states may differ."]}, "run_times": ["a search for a fragment's poses with the learned potential PET-MAD (109 atoms): 1,735 s on 16 vCPUs (AMD EPYC).", "a search for a step's saddles with the learned potential PET-MAD (110 atoms): 6,889 s on 16 vCPUs (Intel Xeon).", "rev-vdW-DF2 search for a saddle and its ends in our DFT code, with the learned potential PET-MAD choosing the steps (110 atoms): 21,925 s on 16 vCPUs (AMD EPYC).", "rev-vdW-DF2 relaxation of a slab in our DFT code (100 atoms): 225 s on 16 vCPUs (AMD EPYC).", "rev-vdW-DF2 single point on a slab in our DFT code, with a search for lower electronic states, 3 runs (100 to 110 atoms): 363 to 685 s each on 16 vCPUs (Intel Xeon).", "r²SCAN+rVV10 single point on a slab in our DFT code, with a search for lower electronic states, 2 runs (100 to 110 atoms): 836 to 1,491 s each on 16 vCPUs (Intel Xeon).", "optB88-vdW single point on a slab in our DFT code, with a search for lower electronic states, 2 runs (100 to 110 atoms): 289 to 494 s each on 16 vCPUs (AMD EPYC, Intel Xeon).", "RPBE single point on a slab in our DFT code, with a search for lower electronic states, 2 runs (100 to 110 atoms): 297 to 353 s each on 16 vCPUs (AMD EPYC, Intel Xeon).", "searches for saddles and their ends with a learned potential, and not DFT (110 atoms): 27 s on one shared H100.", "rev-vdW-DF2 relaxation of a held top in our DFT code, with the learned potential PET-MAD choosing the steps (110 atoms): 988 s on 16 vCPUs (Intel Xeon).", "rev-vdW-DF2 force constants of an adsorbate by finite differences in our DFT code, 2 runs (110 atoms): 2,537 to 7,180 s each on 16 vCPUs (AMD EPYC, Intel Xeon)."]}